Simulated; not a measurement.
{"formula": "Mn2VSi", "space_group": "Fm-3m", "property": "optical response and colour of a metal", "method": {"name": "r²SCAN", "program": "dft", "known_error": "In our tests on 21 metals, its reflectance near 633 nm missed the measured one by 4 percentage points in the median, but by 19 to 28 in copper, TiN and AuAl₂, and in an earlier test by 38 in VN."}, "notes": ["The spectrum is that of independent particles, without local fields or spin–orbit coupling. The free electrons' damping isn't calculated, but taken as 0.1 eV. The transitions between bands are smeared by 0.1 eV, and their lifetimes, which would smooth peaks and dips, are left out.", "A reflectance is a flat surface's at normal incidence, and the colour is that of its mirror reflection in daylight. They and ε are means over polarisations. The film is free-standing and has that mean ε, and the sunlight is AM1.5G. The sphere is far smaller than the wavelength, and a value for a range is a mean over photon energy.", "These are the figures of the magnetic order that is given, and can change much with that order. The plasma energy and colour can be far off if the moments are false.", "The lowest plasmon is taken as the first energy at which ε₁ rises through zero with an ε₂ under 2, or under 5 if that zero is sharp. The strongest peak of energy loss can lie far higher. Over 8 eV ε₁ often grazes zero, so the plasmon can be many eV wide, and another zero could have counted. Its energy hasn't been tested against measurement.", "The remaining notes are on the crystal's structure and ground state.", "r²SCAN can give a metal moments that are too large, or that the real one lacks, and can choose the wrong order."], "structure": {"cell": {"a": 5.63}, "sites": [["Mn", "8c", 0.25, 0.25, 0.25], ["V", "4a", 0, 0, 0], ["Si", "4b", 0.5, 0.5, 0.5]], "relaxed_in": "r²SCAN", "starting_structure": "a calculated one from the Open Quantum Materials Database"}, "values": {"unscreened_plasma_energy_of_free_electrons_eV": 3.18, "lowest_plasmon_eV": 9.78, "interband_onset_eV": null, "reflectance_percent": {"450 nm": 64, "550 nm": 58, "633 nm": 58, "650 nm": 58}, "permittivity_at_633_nm": {"ε1": 27, "ε2": 35}, "interband_ε2": {"0.5 eV": 21, "0.75 eV": 17, "1 eV": 9.1, "1.25 eV": 11, "1.5 eV": 16, "2 eV": 35, "3 eV": 35, "5 eV": 8.6}, "colour_CIELAB": {"L*": 80, "a*": 3, "b*": -5, "C*": 6}, "sunlight_absorbed_by_an_opaque_piece_percent": 45, "daylight_through_a_10_nm_film_percent": 11, "absorption_of_a_small_sphere_in_water_um2_per_um3": {"400 to 700 nm": 5.5, "700 to 1350 nm": 1.8}, "mean_interband_ε2_from_800_to_2500_nm": 14}, "ground_state": {"method": "r²SCAN", "program": "dft", "energy_above_hull_meV_per_atom": 0, "magnetic_order": "ferrimagnetic"}, "notes_on_the_results": {"notes": ["The mean ε₁ first rises through zero at 0.56 eV, but with an ε₂ of 26 that is too damped to count as a plasmon. The lowest zero that is sharp, or has little loss, is the plasmon at 9.78 eV.", "Up to 8 eV, the mean ε₂ of the transitions between bands has a local peak of 46 at 2.8 eV. It is already over 1 at 0.3 eV, the lowest energy that is looked at, so no onset is given. A clear window, in which it stays under 1 just above the plasmon, is looked for only where the plasmon lies under 5 eV.", "Between 0.5 and 5 eV, a small sphere of it in water absorbs with its most prominent peak at 0.92 eV, where its cross-section for each volume is 3.2 μm² per μm³ and ε is 12 + 15i. By 5 eV that cross-section has risen further, to 63. The sphere's plasmon needs ε₁ near −3.5 and a small ε₂."]}, "run_times": {"this_property": ["r²SCAN single point with independent-particle optics (4 atoms, 17×17×17 k-mesh, 31 empty bands, spin-polarised): 3.9 min on 4 vCPUs (AMD EPYC)."]}}